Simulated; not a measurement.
{"formula": "Li3TlTiS4", "space_group": "P-43m", "property": "effective masses", "method": {"name": "r²SCAN+rVV10 without spin–orbit coupling or phonons, as the bare bands' conductivity masses, averaged over each edge's carriers at 300 K", "program": "The DFT code and BoltzTraP2 26.3.1", "known_error": "We have no test on bands as narrow as its holes', whose masses depend strongly on the functional, and whose real carriers often hop as small polarons, while in our tests the electrons' masses of 12 semiconductors were 8% off HSE06's."}, "notes": ["The distance to the next band is the least at one k-point, among the states within 0.1 eV of the edge.", "Spin–orbit coupling on its heavy atoms can change the masses markedly.", "The remaining notes are on the crystal's structure and ground state.", "The gap in r²SCAN+rVV10 is typically 20 to 30% too narrow, by our tests."], "values": {"electron_mass_mₑ": 2.0, "electron_density_of_states_mass_mₑ": 5.0, "effective_density_of_conduction_states_at_300_K_per_cm3": 2.8e+20, "conduction_bottom_at": "X", "distance_to_the_next_conduction_band_eV": 0.25, "hole_mass_mₑ": 4.6, "hole_density_of_states_mass_mₑ": 16, "effective_density_of_valence_states_at_300_K_per_cm3": 1.6e+21, "valence_top_at": "X", "distance_to_the_next_valence_band_eV": 0.0}, "structure": {"cell": {"a": 6.075}, "sites": [["Li", "3c", 0, 0.5, 0.5], ["Tl", "1a", 0, 0, 0], ["Ti", "1b", 0.5, 0.5, 0.5], ["S", "4e", 0.2869, 0.2869, 0.2869]], "relaxed_in": "r²SCAN+rVV10", "starting_structure": "a calculated one, made by putting other elements into a structure from the Materials Project or the Crystallography Open Database and relaxing it with the learned potential PET-OMat"}, "ground_state": {"method": "r²SCAN+rVV10", "program": "dft", "energy_above_hull_meV_per_atom": 75, "magnetic_order": "none"}, "run_times": {"this_property": ["r²SCAN+rVV10 single point with band energies, 2 runs (9 atoms, 54 k-points): 7 s (bands at 19 k-points) and 8 s (bands at 18 k-points) on 4 vCPUs (AMD EPYC).", "r²SCAN+rVV10 single point with band energies, 4 runs (9 atoms, 54 k-points): from 9 s (bands at 94 k-points) to 20 s (bands at 320 k-points) on 16 vCPUs, summing to 56 s.", "BoltzTraP2, band interpolation and Boltzmann transport (9 atoms, 8 bands, 349 irreducible k-points): 9 s on 4 vCPUs (Intel Xeon).", "Together these used 17 vCPU-minutes."]}}